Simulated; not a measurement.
{"formula": "Ti4BN2", "space_group": "Cmcm", "property": "dilute substitutional solute", "of": {"solute": "Cu"}, "method": {"name": "r²SCAN supercell, relaxed in a fixed cell and corrected for its strain", "program": "dft", "known_error": "In pure non-magnetic metals, plain r²SCAN missed 22 measured heats of solution by 0.13 eV on average and up to 0.5, 32 changes of volume by 0.6 Å³ and up to 3.8, with transition metals' the worst, and 18 bindings with a vacancy by 0.07 eV and up to 0.2, and all three heats at saturation were 0.3 to 0.7 eV too high; no compound was checked."}, "notes": ["One atom of Cu took the place of one of B or Ti or N in a supercell of 98 atoms that repeats every 9.9 Å, and the atoms were relaxed in the fixed cell. Each of five unlike sites was calculated.", "An element's sites are numbered in the order in which the structure lists them."], "values": {"replaces": "B", "heat_of_solution_from_its_element_eV": 0.3, "chemical_potential_of_the_replaced_atom_for_that_heat_from_its_element_eV": -1.49, "heat_of_solution_at_saturation_eV": 0.33, "change_of_volume_Å3_per_solute_atom": 7.2}, "structure": {"cell": {"a": 3.047, "b": 9.879, "c": 10.212}, "sites": [["Ti", "4a", 0, 0, 0], ["Ti", "4c", 0, 0.4421, 0.25], ["Ti", "8f", 0, 0.2697, 0.6158], ["B", "4c", 0, 0.1064, 0.25], ["N", "8f", 0, 0.3642, 0.0632]], "relaxed_in": "r²SCAN", "starting_structure": "a calculated one from the Alexandria database"}, "ground_state": {"method": "r²SCAN", "program": "dft", "energy_above_hull_meV_per_atom": 26, "magnetic_order": "none"}, "notes_on_the_results": {"notes": ["Its heat of solution on B is 0.30 eV, counted from fcc Cu (space group Fm-3m). By these energies the host lies above a mixture of other phases, and so can't grow in equilibrium. The conditions that those would set stand in for its growth, with a chemical potential, counted from the element at 0 K, of −1.49 eV for B. The heat would be 2.60 eV on Ti2, 2.89 eV on Ti3, 3.30 eV on N and 3.70 eV on Ti1. At saturation the heat on B is 0.33 eV, with chemical potentials, counted from the elements at 0 K, of −0.02 eV for Cu and −1.49 eV for B, in equilibrium with solid TiB₂ from the Materials Project, solid Ti₆N₅ from Alexandria, solid Ti₂N from the Materials Project and solid Ti₄CuN₂ from Alexandria. That heat depends on how stable solid Ti₆N₅ and solid Ti₄CuN₂ really are, for which only a predicted structure was used. The higher the heat at saturation, the less dissolves. The host lies 26 meV per atom above its competing phases of other formulas, and is taken as level with them for the chemical potentials, which is a convention: setting them by the host and some of those phases could move a heat by many times that much.", "With the Cu on B, relaxing moves the nearest atoms: 6 Ti by 0.10 Å outwards on average. The Cu ends 0.04 Å off the site, and as nearest neighbours has 6 Ti at 2.38 to 2.46 Å. By the cell's stress and the host's bulk modulus, each atom of Cu would swell the crystal by 7.2 Å³, or 65% of a mean atom's volume. For the fixed cell's strain, 0.02 eV has been taken off its energy there. For a large misfit, larger cells changed the heats by up to 0.2 eV in our three tests, and may change them by more. The Cu has next to no moment.", "On Ti2 the Cu would change the volume by −2.1 Å³, and has 2 B at 2.09 Å and 2 N at 2.22 Å. On Ti3 it would change the volume by −0.9 Å³, and has 3 N at 2.13 to 2.45 Å and 2 B at 2.17 Å. On N it would change the volume by +11.4 Å³, ends 0.86 Å off the site, and has 4 Ti at 2.17 to 2.59 Å and 1 B at 2.27 Å. On Ti1 it would change the volume by +0.5 Å³, and has 4 N at 2.21 to 2.25 Å and 1 B at 2.39 Å.", "No site between the atoms was calculated. Each cell was relaxed again after the Cu had been pushed 0.3 Å off its place, so that no symmetry could hold it. That lowered the cell's energy by 0.04 eV for the lone Cu on Ti1, and the results above are for that form. A lower form may still have been missed. Zero-point motion and the entropy of vibrations are left out."]}, "run_times": {"this_property": ["Choice of a supercell: 2 s on 16 vCPUs (AMD EPYC).", "r²SCAN single point, 3 runs: from 2.2 min (14 atoms, 1,008 k-points) to 10 min (98 atoms, 3×3×3 k-mesh, spin-polarised) on 4 vCPUs (Intel Xeon), summing to 19 min.", "r²SCAN single point, 8 runs: from 39 s (14 atoms, 1,008 k-points) to 4.9 min (98 atoms, 144 k-points) on 16 vCPUs, summing to 27 min.", "r²SCAN single point, 4 runs: from 4 s (14 atoms, 1,008 k-points) to 13 s (98 atoms, 144 k-points) on one H100 GPU, summing to 32 s.", "r²SCAN relaxation in a fixed cell, 11 runs (98 atoms, 3×3×3 k-mesh): from 44 s (5 steps) to 3.3 min (10 steps) on 16 vCPUs (AMD EPYC), summing to 20 min.", "r²SCAN relaxation in a fixed cell, 5 runs (98 atoms, 3×3×3 k-mesh): from 6 s (4 steps) to 9 s (6 steps) on one H100 GPU, summing to 38 s.", "Together these used 14 vCPU-hours and 71 s of an H100.", "Its runs, timed or not, include those on the perfect crystal, but not any shared ones behind its elements' energies and its competing phases."]}}